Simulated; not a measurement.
{"formula": "NaCl", "space_group": "Fm-3m", "property": "the elastic constants, and the bulk, shear and Young's moduli, in a hybrid", "method": {"name": "small strains in a hybrid, starting from the crystal as relaxed in PBE0", "program": "dft", "run_in": "PBE0", "as_run": ["The DFT code strained the relaxed crystal in PBE0. Its stresses are corrected for a coarse k-mesh by runs of r²SCAN."], "in_general": "The crystal is strained slightly along each independent direction, in the hybrid that relaxed it and its own magnetic order. Each cell's atoms are relaxed on a coarse k-mesh, and r²SCAN's change of stress on a fine one corrects for that, except in a magnetic or correlated insulator, or where a strain nearly closes r²SCAN's gap. The moduli are Hill's means at 0 K. The DFT code relaxes the crystal and each strained cell's atoms, and gives the stresses. Our own scripts combine them and fit the constants."}, "notes": ["The DFT code strained the relaxed crystal in PBE0. Its stresses are corrected for a coarse k-mesh by runs of r²SCAN."], "values": {"bulk_modulus_in_GPa": 25, "shear_modulus_in_GPa": 15, "Young's_modulus_in_GPa": 38}, "structure": {"cell": {"a": 5.649}, "sites": [["Na", "4a", 0, 0, 0], ["Cl", "4b", 0.5, 0.5, 0.5]], "relaxed_in": "PBE0", "starting_structure": "a measured one from the Crystallography Open Database"}, "notes_on_the_results": {"notes": ["Elastic constants in GPa (atoms relaxed under strains of about 1%): C₁₁ = 51.2, C₁₂ = 12.1, C₄₄ = 13.1.", "A polycrystal, by Hill's mean: bulk modulus 25.1 GPa, shear modulus 15.4 GPa, Young's modulus 38.3 GPa, Poisson's ratio 0.25.", "Held at the hybrid's lattice and not its own, and with its atoms relaxed, r²SCAN gives a bulk modulus of 24.8 GPa and a shear modulus of 16.1 GPa."]}, "run_times": {"this_calculation": ["r²SCAN relaxation in a fixed cell for the elastic constants, 3 runs (2 atoms, 432 k-points, 1 step): 2 to 4 s each on 4 vCPUs (AMD EPYC), summing to 8 s.", "PBE0 relaxation in a fixed cell for the elastic constants, 2 runs (2 atoms, 4×4×4 k-mesh, 1 step): 3 to 4 s each on 16 vCPUs.", "r²SCAN single point for the elastic constants, 4 runs (2 atoms): from 1 s (4×4×4 k-mesh) to 3 s (432 k-points) on 4 vCPUs (AMD EPYC), summing to 9 s.", "Together these used 3.0 vCPU-minutes."]}}